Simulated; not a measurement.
{"formula": "LaN", "space_group": "Fm-3m", "property": "relaxed structure and ground state", "method": {"name": "vdW-DF2", "program": "VASP 6.6.1", "in_general": "The crystal is relaxed with density functional theory in VASP, a plane-wave PAW code, using vdW-DF2, a nonlocal van der Waals functional, with spin. DFT starts from a learned potential's guess (PET-MAD or PET-OMat) where that lies near the starting structure, and from the starting structure too where the guess goes far. A few collinear magnetic orders are tried wherever a moment survives, and the relaxation keeps the starting symmetry unless such an order lowers it. All this is at 0 K, for perfectly ordered crystals, without zero-point energy, spin–orbit coupling or a Hubbard U. VASP gives the energies, forces and stresses, and our own optimiser moves the atoms and the cell, with the stress corrected for the finite cutoff."}, "structure": {"cell": {"a": 5.414}, "sites": [["La", "4a", 0, 0, 0], ["N", "4b", 0.5, 0.5, 0.5]], "relaxed_in": "vdW-DF2", "starting_structure": "a measured one from the Crystallography Open Database", "before_relaxation": {"space_group": "Fm-3m", "cell": {"a": 5.29}, "sites": [["La", "4a", 0, 0, 0], ["N", "4b", 0.5, 0.5, 0.5]]}}, "values": {"volume_Å3_per_atom": 19.84, "density_g_per_cm3": 6.4, "formation_energy_eV_per_atom": -1.471, "band_gap_eV": 0.35, "least_direct_gap_eV": 0.35, "magnetic_order": "none"}, "measured": ["Measured at an unlisted temperature: a = 5.290 Å (Monatshefte für Chemie 111, 1185, 1980; COD 1537959). The relaxed volume is 7.2% larger."], "notes_on_the_results": {"notes": ["Relaxed LaN: space group Fm-3m, 2 atoms in the primitive cell, 19.84 Å³ per atom, 6.40 g/cm³", "Neighbours: La has 6 N at 2.71 Å and 12 La at 3.83 Å [LaN₆ octahedron]. N has 6 La at 2.71 Å.", "Formation energy: −1.471 eV per atom, from double hcp La (space group P6_3/mmc) and N₂ molecules.", "Magnetism: no moments survive from a start with parallel spins.", "Band gap (vdW-DF2): 0.35 eV, direct, at X."]}, "run_times": {"this_calculation": ["VASP, vdW-DF2 single point, 3 runs (2 atoms): from 14 s (5×5×5 k-mesh, spin-polarised, light settings) to 51 s (12×12×12 k-mesh) on 16 vCPUs, summing to 81 s.", "The learned potential PET-OMat, finite-difference Hessian to precondition DFT's relaxation (2 atoms): 10 s on 4 vCPUs (Intel Xeon).", "VASP, vdW-DF2 relaxation (2 atoms, 6×6×6 k-mesh, 3 steps): 38 s on 16 vCPUs (AMD EPYC).", "VASP, vdW-DF2 single point with band energies (2 atoms, 8×8×8 k-mesh, bands at 111 k-points): 33 s on 16 vCPUs (Intel Xeon).", "Together these used 41 vCPU-minutes."]}}